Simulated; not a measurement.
{"formula": "Cs2Sb2B2O7", "space_group": "P-3m1", "property": "effective masses", "method": {"name": "r²SCAN without spin–orbit coupling or phonons, as the bare bands' conductivity masses, averaged over each edge's carriers at 300 K", "program": "The DFT code and BoltzTraP2 26.3.1", "known_error": "In our tests against HSE06 with spin–orbit coupling, r²SCAN's mean masses were 8% off for the electrons of 12 semiconductors and 13% off for the holes of nine, which were mostly too light."}, "notes": ["A carrier's mass is the harmonic mean over directions.", "The distance to the next band is the least at one k-point, among the states within 0.1 eV of the edge.", "Values are capped at 50 mₑ. A heavier mass is only rough, and the interpolation's noise can make it far too light.", "Coordinates of k are in the reciprocal axes of the conventional cell.", "The remaining notes are on the crystal's structure and ground state.", "The gap in r²SCAN is typically 20 to 30% too narrow, by our tests."], "caution": "Some of these results are doubtful; see the notes after them.", "structure": {"cell": {"a": 5.245, "c": 9.227}, "sites": [["Cs", "2d", "1/3", "2/3", 0.3735], ["Sb", "2d", "1/3", "2/3", 0.8984], ["B", "2c", 0, 0, 0.156], ["O", "1a", 0, 0, 0], ["O", "6i", 0.1529, 0.8471, 0.7821]], "relaxed_in": "r²SCAN", "starting_structure": "a calculated one from the Open Quantum Materials Database"}, "values": {"electron_mass_mₑ": 0.7, "electron_masses_by_direction_mₑ": {"in the ab plane": 0.49, "along c": 3.9}, "electron_density_of_states_mass_mₑ": 1.4, "effective_density_of_conduction_states_at_300_K_per_cm3": 4.2e+19, "conduction_bottom_at": "K", "distance_to_the_next_conduction_band_eV": 2.12, "hole_mass_mₑ": 2.1, "hole_masses_by_direction_mₑ": {"in the ab plane": 1.4, "along c": "over 50"}, "hole_density_of_states_mass_mₑ": 4.4, "effective_density_of_valence_states_at_300_K_per_cm3": 2.3e+20, "valence_top_at": "Γ", "distance_to_the_next_valence_band_eV": 0.01}, "ground_state": {"method": "r²SCAN", "program": "dft", "energy_above_hull_meV_per_atom": 44, "magnetic_order": "none"}, "notes_on_the_results": {"notes": ["Holes, whose edge lies at Γ: 1.37 mₑ in the ab plane and 340 along c, with a harmonic mean of 2.05. Their density-of-states mass, with all bands and valleys, is 4.39 mₑ. At the edge's own wavevector, the next band lies 0.02 eV lower. Among the states within 0.1 eV of the edge, that vertical distance falls to about 0.01 eV.", "HSE06 puts the valence top near k = (0.17, 0, 0.33), so the holes' masses may differ from these."]}, "run_times": {"this_property": ["r²SCAN single point with band energies, 2 runs (13 atoms, 75 k-points): 6 s (bands at 1 k-point) and 17 s (bands at 38 k-points) on 4 vCPUs (Intel Xeon).", "r²SCAN single point with band energies, 4 runs (13 atoms, 75 k-points): from 9 s (bands at 180 k-points) to 23 s (bands at 320 k-points) on 16 vCPUs (Intel Xeon), summing to 50 s.", "BoltzTraP2, band interpolation and Boltzmann transport (13 atoms, 6 bands, 430 irreducible k-points): 7 s on 4 vCPUs (Intel Xeon).", "Together these used 15 vCPU-minutes."]}}